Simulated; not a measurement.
{"formula": "SrAg2NpBr8", "space_group": "P-1", "property": "relaxed structure and formation energy", "method": {"name": "r²SCAN+U (U = 1 eV on Np)", "program": "dft", "known_error": "On 18 oxides and halides of Np and Pu in our tests, each left out of the fit of its elements' energies, it missed measured formation enthalpies by 0.04 eV per atom on average, but, partly against estimated enthalpies, it put some halides 0.05 to 0.27 too low."}, "notes": ["A learned potential took the relaxation's first steps, and DFT finished it. No distortion of lower symmetry was looked for, except any that an order of spins or orbitals brings, so the crystal may be unstable against one.", "The values with spin–orbit coupling rest on a further run, with no atom moved and the spins started along c. All the others leave it out.", "The hull is built from a list of measured and predicted phases of these elements, in the same method. Most of those were relaxed by a learned potential and then loosely by DFT, which in a few left the potential's cell as it was.", "The energies of the metals with a U, and of O₂, F₂ and Cl₂, each have a shift that is fitted to measured formation enthalpies.", "In our tests on halides, partly against estimated enthalpies, the method favoured trivalent Np too much, by up to 0.25 eV per atom, which bears on the energy above the hull.", "A label such as Br1 counts that element's sites, in the structure's order.", "Our list of phases has no other structure of this formula, so none was compared.", "The moments on neptunium are the spins alone, without the orbital moment, which opposes the spin and is usually as large or larger. The real moments on neptunium, and their order, may be quite different, or they may vanish.", "Neptunium has no stable isotope, so this crystal is radioactive.", "Its gap is called direct or indirect in the zone of the magnetic cell, which is twice as large as the crystal's primitive cell and folds its bands.", "The formation energy isn't corrected for spin–orbit coupling.", "In our tests on NpO₂ and PuO₂, the gap in r²SCAN+U was 0.9 to 1.4 eV too narrow (against the measured gaps in McCleskey et al., J. Appl. Phys. 113, 013515, 2013).", "r²SCAN+U can choose the wrong magnetic order, or give one to a crystal that really has none."], "caution": "Some of these results are doubtful; see the notes after them.", "values": {"formation_energy_eV_per_atom": -1.406, "energy_above_hull_meV_per_atom": 28, "band_gap_eV": 1.18, "gap_is_direct": false, "least_direct_gap_eV": 1.19, "density_g_per_cm3": 4.79, "volume_Å3_per_atom": 34.1, "magnetic_order": "antiferromagnetic", "kind_of_order_is_decided_in_this_method": false, "net_moment_μB_per_formula_unit": 0.0, "band_gap_with_spin_orbit_eV": 1.17, "dimensions_of_bonding": 3, "is_polar": false, "nearest_neighbours_Å": {"Ag–Br": 2.62, "Np–Br": 2.75, "Sr–Br": 3.01}, "neighbours": {"Ag": "4 Br at 2.62 to 2.88 Å [AgBr₄, with angles of 99, 102, 106 and 141°]", "Sr": "6 Br (2 at 3.01, 2 at 3.09 and 2 at 3.15 Å) [SrBr₆ octahedron, angles 77 to 103°]", "Np": "6 Br (2 at 2.75, 2 at 2.77 and 2 at 2.84 Å) [NpBr₆ octahedron]", "Br1": "1 Np at 2.84 Å, 1 Ag at 2.88 Å and 1 Sr at 3.15 Å", "Br2": "1 Np at 2.77 Å and 1 Sr at 3.09 Å", "Br3": "1 Ag at 2.62 Å and 1 Np at 2.75 Å", "Br4": "2 Ag at 2.63 and 2.79 Å and 1 Sr at 3.01 Å"}, "shortest_distances_of_other_pairs_Å": {"Ag–Ag": 3.54}, "lowest_mixture_of_other_formulas": [{"formula": "Ag2NpBr6", "space_group": "R-3", "share_of_atoms": 0.75, "formation_energy_eV_per_atom": -1.106, "structure_is_from": "Alexandria"}, {"formula": "SrBr2", "space_group": "Pnma", "share_of_atoms": 0.25, "formation_energy_eV_per_atom": -2.42, "structure_is_from": "the Materials Project"}], "energy_above_that_mixture_meV_per_atom": 28}, "structure": {"cell": {"a": 6.923, "b": 7.122, "c": 8.938, "alpha": 71.75, "beta": 89.33, "gamma": 78.31}, "sites": [["Ag", "2i", 0.4898, 0.3209, 0.1874], ["Sr", "1a", 0, 0, 0], ["Np", "1b", 0, 0, 0.5], ["Br", "2i", 0.0898, 0.2608, 0.2075], ["Br", "2i", 0.1262, 0.2225, 0.6699], ["Br", "2i", 0.372, 0.7632, 0.5217], ["Br", "2i", 0.4104, 0.7431, 0.0799]], "relaxed_in": "r²SCAN+U (U = 1 eV on Np)", "before_relaxation": {"source": "a calculated one from the Alexandria database", "space_group": "P-1", "cell": {"a": 7.066, "b": 7.393, "c": 8.986, "alpha": 73.02, "beta": 89.61, "gamma": 78.1}, "sites": [["Ag", "2i", 0.4733, 0.3419, 0.1843], ["Sr", "1a", 0, 0, 0], ["Np", "1b", 0, 0, 0.5], ["Br", "2i", 0.1, 0.2434, 0.2148], ["Br", "2i", 0.1224, 0.213, 0.6746], ["Br", "2i", 0.3634, 0.7646, 0.5293], ["Br", "2i", 0.4024, 0.7423, 0.074]]}}, "notes_on_the_results": {"notes": ["The lowest orders that were compared lie within 1 meV per magnetic atom of each other, so in this method the crystal would order only below about 10 K, if at all, unless other pairs of spins couple more strongly.", "Through its 4 Br, Ag shares an edge with 1 Ag, and corners with 3 Sr and 2 Np. Through its 6 Br, Sr shares edges with 2 Np, and corners with 6 Ag. Through its 6 Br, Np shares edges with 2 Sr, and corners with 4 Ag.", "The formation energy is relative to fcc Ag, fcc Sr (ferromagnetic in r²SCAN, unlike the real metal; the moments lower that metal by about 8 meV per Sr atom), Np's fitted energy and solid Br₂.", "The magnetic order is undecided, since the lowest states are too close to rank with confidence.", "Occupations of the f shells' natural orbitals, out of 1 for each spin, with U = 1 eV on Np: Np, majority 1.00 × 3, 0.20, 0.17, 0.14, 0.00 and minority 0.10 × 2, 0.08, 0.03, 0.02 × 2, 0.00. These 5f orbitals are found without spin–orbit coupling, which would mix them, so the real states are combinations of them.", "The electrons with a U may settle in several states, and this is the lowest that a search found in this cell."]}, "run_times": {"relaxation_and_ground_state": ["The learned potential PET-OMat, first guess at the structure, which DFT may not use (12 atoms): 9 s on 4 vCPUs (AMD EPYC).", "r²SCAN+U single point, 6 runs (12 atoms, 24 k-points, spin-polarised): from 51 s (light settings) to 4.3 min on 4 vCPUs (Intel Xeon), summing to 9.9 min.", "r²SCAN+U single point, 13 runs (spin-polarised): from 16 s (24 atoms, 12 k-points, light settings) to 2.6 min (24 atoms, 60 k-points) on 16 vCPUs, summing to 10 min.", "r²SCAN+U search for the lowest filling of the orbitals, 2 runs (spin-polarised, light settings): 85 s (24 atoms, 4 k-points) and 5.4 min (12 atoms, 8 k-points) on 4 vCPUs (Intel Xeon).", "r²SCAN+U relaxation (12 atoms, 24 k-points, spin-polarised, 15 steps): 5.1 min on 16 vCPUs (Intel Xeon).", "r²SCAN+U single point with band energies, 3 runs (24 atoms, spin-polarised): from 70 s (12 k-points, bands at 10 k-points) to 3.9 min (60 k-points, bands at 83 k-points) on 16 vCPUs (Intel Xeon), summing to 7.5 min.", "r²SCAN+U+SOC single point with band energies (24 atoms, 12 k-points, bands at 10 k-points): 12 min on 16 vCPUs (Intel Xeon).", "Together these used 10 vCPU-hours."]}}